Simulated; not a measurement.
{"material": "amorphous SiO₂/largely crystalline HfO₂ with an oxide layer of B, at 3.6×10¹⁴ cations/cm²", "family": "thinner and thicker dipole layers between amorphous silica and largely crystalline hafnia", "design": {"dopant": "B", "codopant": null, "share": 50, "cations": 4}, "added_cations_1e14_per_cm2": {"B": 3.63}, "method": "Learned potentials made this structure. NEP89 quenched the two films, and PET-MAD relaxed them, and then, with every mass set to 25 u, melted the middle of the stack at 5000 K, held it at 3200 K for 4.5 ps, cooled it to 1400 K in 9 ps and then to 100 K, and relaxed it. r²SCAN at 500 eV (PAW, Γ point, dipole correction) then relaxed it for up to 12 steps, towards 0.12 eV/Å. Atoms tagged 0 stayed where the potentials put them, and those tagged 2 moved as one body. The undoped stacks' and crystalline oxides' values were calculated beforehand in the DFT code, with the same PAW files. A threshold shift is the vacuum step of a blank, which is the same stack with a layer of HfO₂, less this stack's. The blank's layer has as many cations as this one. What HSE06 adds to the blank is taken from a blank with eight. No cell was tested for whether bonds still join the silica to the hafnia.", "check_against_measurements": "At this dose the method failed its check. With La, Al and Y, mean shifts from the blank were 0.165 V off, where predicting no shift gives 0.166, though the three came out in the measured order. From the stack with no layer, which wasn't the check's zero, they were 0.05 V off. The measured values were interpolated or scaled from other doses, and the other elements and quantities are unchecked at this one. No measured shift was compared for B.", "limits": "There is no silicon channel, gate metal or fixed charge, and the layer was put at the interface by hand. The potentials have no explicit long-range electrostatics. PET-MAD's energies favour large dipoles more than r²SCAN's do, so it probably exaggerates differences between layers. The slab's free faces can set its gap. The melt's height is fixed by an assumed volume for each oxide, which the added thickness mostly repeats.", "note": "This is one small glass. Its step scatters from glass to glass by 0.6 to 1.2 V, depending on the layer, so only the mean of many is a prediction. A state's shares are as the DFT code divides it among the atoms, and another division would give other shares.", "zero_of_the_shifts": "The blank only adds HfO₂ to HfO₂, which should shift nothing, yet its vacuum step lies 0.21 ± 0.05 V from that of the stack with no layer, for an unknown cause. So the zero of these shifts is unsure by about that much, and those from the blank were mostly more negative than the measured ones. This layer's mean shift is negative from the blank and positive from the stack with no layer, so the calculation doesn't show which way it moves a threshold.", "threshold_shift_of_all_cells_V": {"mean": -0.098, "standard_error": 0.08, "cells": 127, "mean_from_the_stack_with_no_layer": 0.111}, "r2SCAN": {"vacuum_step_hafnia_less_silica_eV": -1.662, "slab_gap_eV": 4.223, "highest_filled_state_shares": {"Si": 0.0, "O": 0.94, "Hf": 0.05, "B": 0.01}, "lowest_empty_state_shares": {"Si": 0.0, "O": 0.39, "Hf": 0.61, "B": 0.0}, "threshold_shift_V": -0.201, "largest_force_left_eV_per_angstrom": 0.086, "dopants": {"B": {"effective_coordination_number": 3.22, "oxygen_bond_angstrom": 1.407, "share_of_its_oxygens_on_Si": 0.38, "share_of_its_oxygens_on_Hf": 0.62}}, "Si_O_Si_bridges": 44, "oxygens_on_one_Si": 8, "O_O_bonds": 0}, "structure_from_the_learned_potentials": {"cell_angstrom": [10.5, 10.5, 27.0], "elements": "Si O Si O O O O O O Si O O O O Si Si O Si O Si O O O O Si O Si Si O O Si O O Si Si Si O O O Si O Si O O O Si Si Si Si O O O O O O O O O O O Si Si O O Si O O Si O O O O Hf O O O O O O O O O O O Hf Hf Hf O Hf O O O O O Hf Hf O O Hf O Hf O O O Hf O O O O Hf Hf O O Hf O O O O Hf Hf O O Hf Hf O O Hf O O Hf O O O Hf Hf O O O Hf O Hf O Hf O B O O B O O O B O B", "tags": "1110101011001010111000011000011000001001101011011110011011100010000111001111212221121112122211122121222212112221222121112112111221111221122122221111111111", "positions_angstrom": [[6.394, 9.785, 10.56], [2.151, 9.405, 12.238], [2.678, 8.07, 11.535], [9.895, 1.526, 5.929], [10.245, 0.185, 12.405], [2.95, 8.216, 5.207], [3.814, 7.333, 12.395], [3.954, 6.67, 8.632], [10.22, 1.165, 10.005], [1.173, 10.318, 13.094], [7.539, 0.433, 5.161], [5.524, 9.154, 5.132], [6.276, 2.972, 12.053], [8.316, 4.594, 7.573], [7.069, 8.163, 13.147], [4.426, 3.384, 8.455], [2.001, 1.279, 13.024], [7.232, 4.335, 8.796], [2.075, 2.203, 10.274], [0.412, 2.685, 6.472], [1.203, 8.597, 7.118], [1.874, 0.763, 8.097], [1.94, 2.366, 6.056], [7.364, 5.498, 9.956], [8.258, 5.738, 11.334], [10.326, 4.081, 5.907], [7.068, 9.426, 5.602], [8.041, 10.284, 8.202], [0.317, 2.795, 8.101], [5.593, 8.673, 9.69], [1.874, 2.556, 11.848], [9.375, 7.399, 7.153], [2.1, 6.208, 6.701], [9.219, 7.242, 5.535], [4.06, 9.236, 5.862], [2.875, 1.327, 6.907], [0.27, 2.792, 11.966], [3.12, 4.274, 8.127], [8.546, 5.795, 5.21], [9.838, 1.515, 11.565], [6.666, 9.311, 12.058], [1.636, 7.568, 5.929], [7.942, 7.051, 12.252], [5.764, 4.244, 8.102], [7.227, 2.916, 9.654], [5.966, 2.353, 10.583], [8.265, 1.59, 6.038], [4.238, 8.248, 8.912], [0.489, 6.685, 10.21], [4.602, 3.004, 10.013], [7.783, 10.034, 9.754], [0.289, 7.352, 5.002], [3.415, 0.221, 5.863], [9.77, 5.828, 10.776], [3.096, 8.587, 10.032], [9.588, 9.929, 7.866], [8.182, 4.386, 12.246], [5.706, 0.756, 10.566], [7.633, 8.926, 14.476], [7.849, 1.303, 7.616], [10.303, 8.498, 7.916], [2.657, 5.803, 8.176], [1.4, 5.839, 9.183], [7.112, 9.356, 7.234], [8.732, 4.411, 6.029], [4.313, 8.902, 7.413], [8.168, 8.371, 5.001], [0.985, 1.71, 9.122], [1.417, 7.071, 11.458], [10.472, 8.023, 9.446], [4.19, 2.051, 7.552], [7.878, 3.098, 5.536], [4.345, 5.272, 16.222], [9.521, 5.93, 16.408], [0.769, 6.0, 18.389], [7.775, 8.486, 17.865], [0.773, 4.243, 21.998], [4.237, 3.005, 18.341], [4.275, 4.243, 21.998], [0.774, 9.492, 21.999], [9.526, 1.834, 19.989], [4.312, 0.526, 18.05], [4.323, 8.595, 18.542], [7.775, 9.491, 21.998], [7.701, 9.872, 16.283], [2.11, 2.835, 14.599], [6.028, 7.523, 17.942], [4.276, 9.491, 21.998], [2.614, 7.504, 17.97], [6.025, 9.809, 20.179], [6.023, 1.836, 19.989], [9.526, 9.808, 20.178], [9.061, 1.248, 16.02], [3.023, 9.273, 16.796], [0.848, 4.974, 16.59], [2.524, 8.341, 21.569], [4.271, 7.051, 21.936], [0.575, 3.864, 14.921], [9.526, 3.092, 21.571], [8.355, 1.962, 11.984], [4.275, 5.676, 20.468], [7.777, 4.242, 21.999], [7.777, 7.05, 21.939], [4.276, 1.802, 21.946], [9.563, 7.463, 17.839], [2.524, 4.561, 20.18], [0.872, 8.48, 18.011], [5.798, 7.317, 13.64], [9.526, 4.556, 20.176], [6.025, 3.091, 21.572], [9.526, 8.341, 21.57], [7.8, 0.701, 18.315], [0.775, 7.05, 21.943], [4.276, 0.429, 20.473], [2.519, 7.087, 19.985], [4.297, 6.059, 18.178], [0.776, 1.801, 21.944], [5.62, 9.326, 16.782], [7.604, 4.849, 16.621], [1.072, 9.972, 16.532], [2.527, 1.839, 19.99], [5.782, 3.844, 16.551], [9.47, 1.974, 17.948], [2.525, 3.093, 21.573], [0.739, 0.734, 18.242], [9.634, 9.158, 16.503], [2.528, 2.203, 17.842], [6.026, 4.559, 20.18], [6.026, 7.084, 19.987], [5.98, 2.184, 17.836], [7.748, 5.992, 18.36], [2.065, 1.317, 16.035], [0.673, 3.283, 17.754], [7.776, 0.426, 20.471], [0.774, 5.678, 20.469], [0.99, 9.782, 14.564], [7.88, 3.276, 17.962], [7.775, 1.8, 21.941], [0.776, 0.429, 20.472], [6.18, 6.34, 16.288], [7.777, 5.676, 20.469], [9.528, 7.084, 19.987], [6.025, 8.342, 21.569], [2.526, 9.813, 20.181], [4.347, 9.647, 17.493], [2.709, 3.561, 12.753], [6.764, 1.373, 15.942], [7.643, 3.146, 12.136], [4.129, 5.865, 14.33], [2.911, 3.739, 16.217], [8.117, 3.349, 15.286], [7.954, 2.069, 15.64], [2.395, 6.292, 16.359], [4.549, 6.818, 13.457]]}, "structure_after_r2SCAN": {"cell_angstrom": [10.5, 10.5, 27.0], "elements": "Si O Si O O O O O O Si O O O O Si Si O Si O Si O O O O Si O Si Si O O Si O O Si Si Si O O O Si O Si O O O Si Si Si Si O O O O O O O O O O O Si Si O O Si O O Si O O O O Hf O O O O O O O O O O O Hf Hf Hf O Hf O O O O O Hf Hf O O Hf O Hf O O O Hf O O O O Hf Hf O O Hf O O O O Hf Hf O O Hf Hf O O Hf O O Hf O O O Hf Hf O O O Hf O Hf O Hf O B O O B O O O B O B", "tags": "1110101011001010111000011000011000001001101011011110011011100010000111001111212221121112122211122121222212112221222121112112111221111221122122221111111111", "positions_angstrom": [[6.397, 9.802, 10.532], [2.413, 9.544, 12.126], [2.73, 8.131, 11.449], [9.895, 1.526, 5.929], [10.438, 0.259, 12.38], [2.95, 8.216, 5.207], [3.87, 7.282, 12.201], [3.954, 6.67, 8.632], [10.238, 1.156, 9.989], [1.418, 10.45, 12.971], [7.539, 0.433, 5.161], [5.524, 9.154, 5.132], [6.322, 2.898, 12.061], [8.316, 4.594, 7.573], [7.122, 8.23, 13.101], [4.426, 3.384, 8.455], [2.176, 1.439, 12.875], [7.235, 4.337, 8.787], [2.107, 2.253, 10.156], [0.412, 2.685, 6.472], [1.203, 8.597, 7.118], [1.874, 0.763, 8.097], [1.94, 2.366, 6.056], [7.388, 5.511, 9.929], [8.267, 5.736, 11.309], [10.326, 4.081, 5.907], [7.068, 9.426, 5.602], [8.041, 10.284, 8.202], [0.317, 2.795, 8.101], [5.575, 8.668, 9.715], [1.932, 2.681, 11.695], [9.375, 7.399, 7.153], [2.1, 6.208, 6.701], [9.219, 7.242, 5.535], [4.06, 9.236, 5.862], [2.875, 1.327, 6.907], [0.328, 2.871, 11.86], [3.12, 4.274, 8.127], [8.546, 5.795, 5.21], [9.922, 1.554, 11.546], [6.755, 9.387, 12.022], [1.636, 7.568, 5.929], [7.879, 7.018, 12.241], [5.764, 4.244, 8.102], [7.244, 2.925, 9.659], [5.979, 2.354, 10.57], [8.265, 1.59, 6.038], [4.245, 8.243, 8.889], [0.502, 6.74, 10.235], [4.622, 3.026, 10.019], [7.79, 10.029, 9.744], [0.289, 7.352, 5.002], [3.415, 0.221, 5.863], [9.795, 5.868, 10.808], [3.047, 8.604, 9.918], [9.588, 9.929, 7.866], [8.191, 4.37, 12.189], [5.696, 0.762, 10.513], [7.85, 8.946, 14.363], [7.849, 1.303, 7.616], [10.303, 8.498, 7.916], [2.657, 5.803, 8.176], [1.435, 5.885, 9.23], [7.112, 9.356, 7.234], [8.732, 4.411, 6.029], [4.313, 8.902, 7.413], [8.168, 8.371, 5.001], [0.982, 1.705, 9.092], [1.389, 7.235, 11.48], [10.453, 8.043, 9.447], [4.19, 2.051, 7.552], [7.878, 3.098, 5.536], [4.694, 5.404, 15.991], [9.853, 6.097, 16.136], [1.122, 6.182, 18.101], [8.109, 8.658, 17.654], [1.112, 4.417, 21.716], [4.589, 3.167, 18.08], [4.614, 4.418, 21.716], [1.113, 9.666, 21.717], [9.865, 2.008, 19.707], [4.672, 0.689, 17.8], [4.664, 8.757, 18.294], [8.114, 9.665, 21.716], [8.037, 10.039, 16.085], [2.512, 3.04, 14.366], [6.364, 7.689, 17.67], [4.615, 9.666, 21.716], [2.952, 7.683, 17.696], [6.364, 9.983, 19.897], [6.362, 2.01, 19.707], [9.865, 9.983, 19.896], [9.417, 1.401, 15.77], [3.364, 9.463, 16.558], [1.193, 5.17, 16.303], [2.863, 8.516, 21.287], [4.61, 7.226, 21.654], [0.94, 3.996, 14.684], [9.865, 3.266, 21.289], [8.44, 1.952, 12.016], [4.614, 5.851, 20.186], [8.116, 4.416, 21.717], [8.116, 7.224, 21.657], [4.615, 1.976, 21.664], [9.9, 7.635, 17.571], [2.863, 4.735, 19.898], [1.21, 8.664, 17.792], [5.734, 7.596, 13.6], [9.865, 4.73, 19.894], [6.364, 3.266, 21.29], [9.865, 8.515, 21.288], [8.122, 0.876, 18.037], [1.114, 7.224, 21.661], [4.615, 0.604, 20.191], [2.858, 7.262, 19.703], [4.63, 6.226, 17.915], [1.115, 1.975, 21.662], [5.958, 9.496, 16.539], [7.946, 5.015, 16.339], [1.414, 10.159, 16.341], [2.866, 2.013, 19.709], [6.125, 3.984, 16.276], [9.812, 2.186, 17.676], [2.864, 3.268, 21.291], [1.073, 0.94, 17.993], [9.965, 9.316, 16.283], [2.852, 2.413, 17.588], [6.365, 4.733, 19.899], [6.365, 7.259, 19.705], [6.319, 2.334, 17.564], [8.074, 6.16, 18.074], [2.406, 1.506, 15.792], [0.97, 3.486, 17.494], [8.115, 0.601, 20.189], [1.113, 5.853, 20.187], [1.318, 9.863, 14.42], [8.223, 3.458, 17.694], [8.114, 1.974, 21.659], [1.115, 0.603, 20.19], [6.501, 6.488, 16.012], [8.116, 5.85, 20.187], [9.867, 7.258, 19.705], [6.364, 8.516, 21.287], [2.865, 9.987, 19.9], [4.692, 9.816, 17.249], [2.83, 3.732, 12.463], [7.12, 1.52, 15.663], [7.688, 3.115, 12.12], [4.389, 5.754, 14.041], [3.203, 3.936, 16.051], [8.47, 3.498, 15.03], [8.309, 2.216, 15.376], [2.746, 6.494, 16.067], [4.64, 6.852, 13.268]]}, "run_times": ["melt and quench of 2 cells with the learned potential PET-MAD, 64 runs (154 atoms): 2,157 to 5,452 s each on 4 vCPUs (AMD EPYC, Intel Xeon).", "r²SCAN relaxation, 128 runs (154 atoms): 102 to 802 s each on 16 vCPUs (AMD EPYC, Intel Xeon).", "HSE06 single point, 4 runs (154 atoms): 323 to 417 s each on 16 vCPUs (AMD EPYC)."]}